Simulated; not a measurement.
{"formula": "Mn2AgAu6", "space_group": "C2/m", "property": "altermagnetism and spin splitting", "method": {"name": "r²SCAN", "program": "dft", "known_error": "Its classing of a given order agreed with a second analysis for all 137 antiferromagnets in our tests, so it is as sure as the calculated order and structure."}, "notes": ["In the calculated order, spins are opposed in all of the Mn–Mn pairs at 2.93 Å and in none at 3.99 Å. The real crystal's pattern can be another.", "The values leave out spin–orbit coupling.", "The remaining notes are on the crystal's structure and ground state.", "r²SCAN can give a metal moments that are too large, or that the real one lacks, and can choose the wrong order."], "values": {"is_altermagnet": false, "largest_spin_moment_within_a_sphere_μB": 4.29}, "structure": {"cell": {"a": 12.405, "b": 3.995, "c": 6.523, "beta": 108.56}, "sites": [["Mn", "4i", 0.4407, 0, 0.6621], ["Ag", "2a", 0, 0, 0], ["Au", "4i", 0.1045, 0, 0.6638], ["Au", "4i", 0.2185, 0, 0.3354], ["Au", "4i", 0.3377, 0, -0.0005]], "relaxed_in": "r²SCAN", "starting_structure": "a calculated one from the Alexandria database"}, "ground_state": {"method": "r²SCAN", "program": "dft", "energy_above_hull_meV_per_atom": 41, "magnetic_order": "antiferromagnetic"}, "notes_on_the_results": {"notes": ["It isn't an altermagnet, since a translation takes one spin's atoms to the other's, which makes the two spins' bands the same at every k-point. None of the orders that were searched is one."]}}